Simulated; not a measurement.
{"formula": "Rb3Ce2CdS6", "space_group": "C2/m", "property": "band gap", "method": {"name": "HSE06, without phonons or spin–orbit coupling", "program": "dft", "known_error": "We have no test on such magnets, and in our tests on 44 magnetic insulators of 3d metals HSE06 missed the measured gap by 0.7 eV on average."}, "notes": ["Whether the gap is direct is judged in the zone of the magnetic cell, which is twice as large as the crystal's primitive cell and folds its bands.", "The remaining notes are on the crystal's structure and ground state.", "r²SCAN leaves the 4f electron of trivalent Ce at the Fermi level, which can make an insulator a metal. A partly filled 4f shell has several states in r²SCAN, and a calculation can end in one that is up to 0.1 eV per atom above the lowest.", "r²SCAN+rVV10 can give a metal moments that are too large, or that the real one lacks, and can choose the wrong order."], "caution": "Some of these results are doubtful; see the notes after them.", "structure": {"cell": {"a": 7.117, "b": 12.309, "c": 7.962, "beta": 107.22}, "sites": [["Rb", "2a", 0, 0, 0], ["Rb", "4g", 0, 0.3369, 0], ["Ce", "4h", 0, 0.1672, 0.5], ["Cd", "2d", 0, 0.5, 0.5], ["S", "4i", 0.2303, 0, 0.6946], ["S", "8j", 0.233, 0.332, 0.6966]], "relaxed_in": "r²SCAN+rVV10", "starting_structure": "a calculated one from the Alexandria database"}, "values": {"band_gap_eV": 0.32, "gap_type": "direct", "least_direct_gap_eV": 0.32, "sizes_of_the_largest_moments_within_atomic_spheres_μB": {"Ce": 0.63}}, "ground_state": {"method": "r²SCAN+rVV10", "program": "dft", "energy_above_hull_meV_per_atom": 13, "band_gap_eV": 0.0, "magnetic_order": "antiferromagnetic", "kind_of_order_is_decided_in_this_method": false}, "notes_on_the_results": {"notes": ["HSE06's state is the lower of two that were found with the d or f orbitals filled differently, by 12 meV per atom.", "The remaining notes are on the crystal's structure and ground state.", "The magnetic order is undecided, since the states that were compared may fill their orbitals differently.", "The ground state's Fermi level lies less than 0.1 eV above a gap of about 1.2 eV, with 2 electrons between them for every 24 atoms, and less than 0.1 eV below a gap of about 0.6 eV, with 2 holes between them for every 24 atoms."]}, "run_times": {"this_property": ["HSE06 single point with band energies, 3 runs (24 atoms, 18 k-points, spin-polarised): from 30 min (bands at 7 k-points) to 54 min (bands at 6 k-points) on 32 vCPUs (Intel Xeon), summing to 2.0 h.", "PBEsol+U single point, 2 runs (24 atoms, 4 k-points, spin-polarised): 31 s to 6.0 min each on 4 vCPUs (Intel Xeon).", "PBEsol+U search for the lowest filling of the orbitals (24 atoms, 4 k-points, spin-polarised, light settings): 3.7 min on 4 vCPUs (Intel Xeon).", "Together these used 64 vCPU-hours."]}}